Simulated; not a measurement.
{"formula": "Sm2Fe2O3Se2", "space_group": "I4/mmm", "property": "relaxed structure and formation energy", "method": {"name": "r²SCAN", "program": "our DFT code", "known_error": "On compounds of trivalent lanthanides with 4f in the core in our tests, it missed measured volumes by 1.5% and five formation enthalpies by 0.1 eV per atom on average. Its competing phases and elements may have used one too. Put on one zero, their energies agreed within 0.13 meV per atom in nine of ten, but about one magnetic run in fifty ended in another state."}, "notes": ["A learned potential took the relaxation's first steps, and DFT finished it. No distortion of lower symmetry was looked for, except any that an order of spins or orbitals brings, so the crystal may be unstable against one.", "The hull is built from a list of measured and predicted phases of these elements, in the same method. Most of those were relaxed by a learned potential and then loosely by DFT, which in a few left the potential's cell as it was.", "A label such as O1 counts that element's sites, in the structure's order.", "Our list of phases has no other structure of this formula, so none was compared.", "Sm is calculated as trivalent, with its 4f electrons held in the core, so their moment and levels are left out. Its PAW file is pslibrary's, regenerated with an added f projector that was set by agreement with VASP.", "Holding 4f in the core leaves false steps in formation energy from one lanthanide to the next. In our tests against measurement, and relative to La₂O₃, the sesquioxides in plain r²SCAN are bound too weakly by 0.4 eV for each Pr, 0.25 for Nd and 0.1 for Sm, and too strongly by up to 0.1 for Tb to Er and 0.2 for Tm. Gd's and Lu's, with 4f in the valence, are 0.15 and 0.2 too weak on that scale. The steps are smaller in alloys. The energy above the hull mostly cancels these steps. A frozen 4f shell overstates the lanthanides' contraction. In our r²SCAN tests against measured cells, insulators' volumes were typically 2% too large with Pr or Nd and 1 to 2% too small with Dy to Tm, against 0.5% too large with Y, La or Lu. Sm's empty 4f level may really lie below the conduction band, and narrow the gap.", "Its gap is called direct or indirect in the zone of the magnetic cell, which is 4 times as large as the crystal's primitive cell and folds its bands.", "r²SCAN can choose the wrong magnetic order, or give one to a crystal that really has none.", "r²SCAN puts the magnetic metals Cr, Fe and Co too low in energy beside many of their compounds, so this crystal's energy above the hull may be too high."], "caution": "Some of these results are doubtful; see the notes after them.", "structure": {"cell": {"a": 3.985, "c": 18.636}, "sites": [["Sm", "4e", 0, 0, 0.1881], ["Fe", "4c", 0, 0.5, 0], ["O", "2a", 0, 0, 0], ["O", "4d", 0, 0.5, 0.25], ["Se", "4e", 0, 0, 0.4014]], "relaxed_in": "r²SCAN", "before_relaxation": {"source": "a calculated one from the Materials Project", "space_group": "I4/mmm", "cell": {"a": 4.055, "c": 18.789}, "sites": [["Sm", "4e", 0, 0, 0.1897], ["Fe", "4c", 0, 0.5, 0], ["O", "2a", 0, 0, 0], ["O", "4d", 0, 0.5, 0.25], ["Se", "4e", 0, 0, 0.3994]]}}, "values": {"formation_energy_eV_per_atom": -2.234, "energy_above_hull_meV_per_atom": 57, "band_gap_eV": 0.56, "gap_is_direct": true, "least_direct_gap_eV": 0.56, "density_g_per_cm3": 6.94, "volume_Å3_per_atom": 16.44, "magnetic_order_without_4f_moments": "antiferromagnetic", "kind_of_order_is_decided_in_this_method": true, "net_moment_without_4f_moments_μB_per_formula_unit": 0.0, "dimensions_of_bonding": 3, "is_polar": false, "nearest_neighbours_Å": {"Fe–O": 1.99, "Sm–O": 2.3, "Fe–Se": 2.71}, "neighbours": {"Sm": "4 O at 2.30 Å and 4 Se at 3.27 Å [1 more Se at 3.97 Å]", "Fe": "2 O at 1.99 Å (180° apart), 4 Se at 2.71 Å and 4 Fe at 2.82 Å [FeO₂Se₄ octahedron, angles 85 to 95°]", "O1": "4 Fe at 1.99 Å", "O2": "4 Sm at 2.30 Å", "Se": "4 Fe at 2.71 Å and 4 Sm at 3.27 Å"}, "shortest_distances_of_other_pairs_Å": {"Sm–Sm": 3.64}, "lowest_mixture_of_other_formulas": [{"formula": "Sm2O2Se", "space_group": "P-3m1", "share_of_atoms": 0.417, "formation_energy_eV_per_atom": -3.37, "structure_is_from": "the Materials Project"}, {"formula": "FeSe", "space_group": "P4/nmm", "share_of_atoms": 0.278, "formation_energy_eV_per_atom": -0.411, "structure_is_from": "the Materials Project"}, {"formula": "SmFeO3", "space_group": "Pnma", "share_of_atoms": 0.278, "formation_energy_eV_per_atom": -2.784, "structure_is_from": "the Materials Project"}, {"formula": "Fe", "share_of_atoms": 0.028}], "energy_above_that_mixture_meV_per_atom": 57}, "notes_on_the_results": {"notes": ["Through its 4 O and 4 Se, Sm shares faces with 4 Sm, edges with 4 Sm and 4 Fe, and corners with 4 Sm and 8 Fe. Through its 2 O and 4 Se, Fe shares faces with 4 Fe, edges with 4 Sm and 2 Fe, and corners with 8 Sm and 2 Fe (Fe–O–Fe 180°).", "The formation energy is relative to rhombohedral Sm, ferromagnetic bcc Fe, O₂ molecules and trigonal Se.", "The relaxed crystal is itself among the listed phases, one from the Materials Project, and the Materials Project or the COD lists a sample in its space group.", "Without a U, the gap in r²SCAN of a compound with moments on an open d shell can be several times too narrow."]}, "run_times": {"relaxation_and_ground_state": ["The learned potential PET-OMat, first guess at the structure, which DFT may not use (9 atoms): 12 s on 4 vCPUs (AMD EPYC).", "Our DFT code, r²SCAN single point, 5 runs (9 atoms, spin-polarised): from 12 s (64 k-points) to 46 s (675 k-points) on 4 vCPUs (AMD EPYC), summing to 2.5 min.", "Our DFT code, r²SCAN single point (18 atoms, 196 k-points, spin-polarised, light settings): 21 s on 16 vCPUs (AMD EPYC).", "Our DFT code, r²SCAN relaxation (9 atoms, 243 k-points, spin-polarised, 7 steps): 43 s on 16 vCPUs (AMD EPYC).", "Our DFT code, r²SCAN single point (9 atoms, 400 k-points, light settings): 11 s on 4 vCPUs (AMD EPYC).", "Our DFT code, r²SCAN single point, 9 runs (spin-polarised): from 10 s (9 atoms, 400 k-points, light settings) to 75 s (36 atoms, 144 k-points, light settings) on 16 vCPUs (AMD EPYC), summing to 4.9 min.", "Our DFT code, r²SCAN relaxation (18 atoms, 80 k-points, spin-polarised, 6 steps): 30 s on 16 vCPUs (AMD EPYC).", "Our DFT code, r²SCAN single point with band energies, 3 runs (36 atoms, 75 k-points, spin-polarised): from 62 s (bands at 36 k-points) to 2.0 min (bands at 108 k-points) on 16 vCPUs (AMD EPYC), summing to 4.1 min.", "Together these used 3.0 vCPU-hours."]}}